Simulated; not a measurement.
{"formula": "MgIn8", "space_group": "I4/mmm", "property": "electric field gradients and quadrupole couplings", "method": {"name": "r²SCAN", "program": "dft", "known_error": "In our tests on 74 crystals, 83 quadrupole couplings of various elements lay typically 10% from the measured ones, and within 25% four times in five, though small ones can be far off."}, "notes": ["The gradients are for atoms at rest. Vzz is the tensor's principal value of largest size. A coupling is the size of eQVzz/h, for the isotope's tabulated quadrupole moment Q (Stone, IAEA, INDC(NDS)-0833, 2021). A site's number counts its element's sites in the structure's order.", "Spin–orbit coupling is left out, which can move the gradients at and beside In. In our tests it moved some heavy elements' by next to nothing, and Bi's in Bi₂Se₃ by over half."], "caution": "Some of these results are doubtful; see the notes after them.", "values": {"sites": {"Mg": {"Vzz_1e21_V_per_m2": 0.05, "asymmetry": 0.0, "isotope": "25Mg", "quadrupole_coupling_size_MHz": 0.241, "highest_NQR_line_MHz": 0.072}, "In1": {"Vzz_1e21_V_per_m2": 1.64, "asymmetry": 0.35, "Vzz_axis": "at right angles to c", "isotope": "115In", "quadrupole_coupling_size_MHz": 30.7, "highest_NQR_line_MHz": 5.07}, "In2": {"Vzz_1e21_V_per_m2": -1.73, "asymmetry": 0.1, "Vzz_axis": "at right angles to c (along its bonds to In and Mg)", "isotope": "115In", "quadrupole_coupling_size_MHz": 32.2, "highest_NQR_line_MHz": 5.37}}}, "structure": {"cell": {"a": 9.894, "c": 4.666}, "sites": [["Mg", "2a", 0, 0, 0], ["In", "8h", 0.3359, 0.3359, 0], ["In", "8i", 0.3305, 0, 0]], "relaxed_in": "r²SCAN", "starting_structure": "a calculated one from the Alexandria database"}, "ground_state": {"method": "r²SCAN", "program": "dft", "energy_above_hull_meV_per_atom": 12, "magnetic_order": "none"}, "notes_on_the_results": {"notes": ["By Löwdin's projections, In1's p orbital along the axis of Vzz holds 0.58 electrons, and the two across it 0.66 each on average; In2's p orbital along the axis of Vzz holds 0.65 electrons, and the two across it 0.57 each on average. These counts move charge from anions to cations, so they compare only between sites with like neighbours, and to about 0.03 electron. In our tests an imbalance of under 0.2 electron followed the gradient poorly.", "At Mg, a coarser mesh of k-points may change the gradient by up to a quarter, or by 0.04 × 10²¹ V/m² where it is small."]}, "run_times": {"this_property": ["r²SCAN single point with electric field gradients, 2 runs (9 atoms): 10 s (1,029 k-points) and 16 s (2,187 k-points) on 16 vCPUs (AMD EPYC).", "r²SCAN single point (9 atoms, 375 k-points): 27 s on 4 vCPUs (AMD EPYC).", "Together these used 8.7 vCPU-minutes."]}}